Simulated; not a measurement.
{"formula": "Cs2CrI2Cl2", "space_group": "Cmce", "property": "band gap", "method": {"name": "HSE06, without phonons or spin–orbit coupling, but for the values that name the coupling", "program": "dft", "known_error": "In our tests on 44 magnetic insulators of 3d metals, HSE06 missed the measured gap, mostly an edge of absorption, by 0.7 eV on average, and was usually too wide."}, "notes": ["HSE06's band edges were sought on its k-mesh, at points where the ground state's bands lie at or near their edges, and where its own levels pointed to a narrower gap. So a place that symmetry doesn't fix is usually taken from those bands, and is only rough.", "Excitations within a partly filled d shell can absorb light far below this gap.", "That is with the moments along c, and is only an estimate, since a magnet's band edges may be other states in the two methods.", "Coordinates of k are in the reciprocal axes of the conventional cell.", "The remaining notes are on the crystal's structure and ground state.", "r²SCAN+U+rVV10 can choose the wrong magnetic order, or give one to a crystal that really has none."], "caution": "The crystal's structure or ground state is in some doubt; see the notes after the results.", "structure": {"cell": {"a": 17.841, "b": 7.609, "c": 7.609}, "sites": [["Cs", "8d", 0.3722, 0, 0], ["Cr", "4a", 0, 0, 0], ["I", "8d", 0.1572, 0, 0], ["Cl", "8f", 0, 0.2225, 0.2225]], "relaxed_in": "r²SCAN+U+rVV10 (U = 1 eV on Cr)", "starting_structure": "a calculated one, made by putting other elements into a structure from the Materials Project or the Crystallography Open Database and relaxing it with the learned potential PET-OMat"}, "values": {"band_gap_eV": 3.32, "gap_type": "direct", "valence_top_at": "near k = (1, 0.33, 0)", "conduction_bottom_at": "near k = (1, 0.33, 0)", "least_direct_gap_eV": 3.32, "band_gap_with_spin_orbit_eV": 3.31, "sizes_of_the_largest_moments_within_atomic_spheres_μB": {"Cr": 3.49}}, "ground_state": {"method": "r²SCAN+U+rVV10", "program": "dft", "energy_above_hull_meV_per_atom": 0, "band_gap_eV": 1.81, "band_gap_with_spin_orbit_eV": 1.81, "magnetic_order": "ferromagnetic", "kind_of_order_is_decided_in_this_method": false}, "notes_on_the_results": {"notes": ["Both edges belong to the majority spin.", "The gap with spin–orbit coupling is HSE06's, less the 0.01 eV that the coupling takes from the gap in r²SCAN+U+rVV10 on this structure.", "The remaining notes are on the crystal's structure and ground state.", "The magnetic order is undecided, since the lowest states are too close to rank with confidence.", "The gap depends on the order: in r²SCAN+U+rVV10 and on the same k-points, another state, with opposed spins and no net moment, has a gap that is 0.06 eV wider."]}, "run_times": {"this_property": ["HSE06 single point with band energies (14 atoms, 3×3×3 k-mesh, bands at 10 k-points, spin-polarised): 54 s on 16 vCPUs (Intel Xeon)."]}}